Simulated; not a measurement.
{"formula": "Ti2MnGa", "space_group": "P4/mmm", "property": "surface energy and work function", "of": {"face": "(1 0 1)", "terminations": ["Ti, with Ga at 0.63 Å beneath it as cut", "Mn, with Ti at 0.74 Å beneath it as cut"]}, "method": {"name": "r²SCAN on a slab", "program": "dft", "known_error": "In our r²SCAN tests, work functions were 0.2 eV too low on average and up to 0.7 (37 faces of 16 crystals), and five elements' mean surface energies within 21% of measurement; compounds' are untested."}, "notes": ["The slab has no spin, so any moment that Mn would take up at the face is left out.", "The surface stress is rough: in our test on one face of a metal, it went from 0.8 to 1.9 N/m with the mesh and the thickness.", "The cut breaks 19.2 Ti–Ga (2.71 Å), 19.2 Ti–Mn (2.58 Å), 14.4 Ti–Ti (3.06 to 3.27 Å), 4.8 Ga–Ga (3.06 Å), 4.8 Mn–Ga (3.03 Å) and 4.8 Mn–Mn (3.06 Å) bonds per nm², for the two new faces together.", "The slab's two sides differ, so its energy and stress are their means, and any pair of numbers is in the order of the terminations.", "The slab is bare and stoichiometric. A learned potential (PET-OMat) chose its cut and starting positions, from which r²SCAN relaxed it, with its middle held. A reconstruction may have been missed, and no other thickness was tried."], "values": {"mean_surface_energy_J_per_m2": 2.44, "work_function_eV": [3.92, 4.04], "mean_tensile_surface_stress_averaged_over_directions_N_per_m": 2.2, "outer_atoms_move_out_from_slab_middle_A": [{"Ti": -0.26}, {"Mn": -0.33}]}, "structure": {"cell": {"a": 3.064, "c": 6.057}, "sites": [["Ti", "2g", 0, 0, 0.2301], ["Mn", "1c", 0.5, 0.5, 0], ["Ga", "1d", 0.5, 0.5, 0.5]], "relaxed_in": "r²SCAN", "starting_structure": "a calculated one from the Open Quantum Materials Database", "slab": {"atoms": 24, "thickness_A": 16.4, "surface_cell": {"a": 3.06, "b": 6.79, "gamma": 90.0}}}, "ground_state": {"method": "r²SCAN", "program": "dft", "energy_above_hull_meV_per_atom": 0, "magnetic_order": "none"}, "notes_on_the_results": {"notes": ["Another cut of this face gives 2.43 J/m²."]}, "run_times": {"this_property": ["The learned potential PET-OMat, first guess at the structure, which DFT may not use (4 atoms): 9 s on 4 vCPUs (Intel Xeon).", "The learned potential PET-OMat, screening and relaxations of candidate slabs, 3 runs (at most 112 atoms): from 30 s (1 face) to 2.3 min (14 faces) on 16 vCPUs (AMD EPYC), summing to 3.4 min.", "r²SCAN relaxation in a fixed cell, 5 runs (cell with vacuum): from 13 s (12 atoms, 144 k-points, 4 steps) to 79 s (48 atoms, 36 k-points, 6 steps) on 16 vCPUs (AMD EPYC), summing to 3.9 min.", "r²SCAN single point, 6 runs: from 11 s (4 atoms, 3,564 k-points) to 46 s (8 atoms, 1,728 k-points) on 4 vCPUs (AMD EPYC), summing to 3.0 min.", "r²SCAN single point, 4 runs (cell with vacuum): from 36 s (20 atoms, 162 k-points) to 87 s (48 atoms, 72 k-points) on 16 vCPUs (AMD EPYC), summing to 3.5 min.", "Together these used 3.1 vCPU-hours.", "These runs were for 5 cuts of its faces together."]}}